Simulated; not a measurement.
{"formula": "V2CAs", "space_group": "P6_3/mmc", "property": "the elastic constants, and the bulk, shear and Young's moduli, in a hybrid", "method": {"name": "small strains in a hybrid, starting from the crystal as relaxed in B3LYP", "program": "dft", "run_in": "B3LYP", "as_run": ["The DFT code strained the relaxed crystal in B3LYP. Its stresses are corrected for a coarse k-mesh by runs of r²SCAN. r²SCAN has next to no gap there, so a second coarse mesh checks that correction. With unscreened exchange a metal's shear constants may be further off."], "in_general": "The crystal is strained slightly along each independent direction, in the hybrid that relaxed it and its own magnetic order. Each cell's atoms are relaxed on a coarse k-mesh, and r²SCAN's change of stress on a fine one corrects for that, except in a magnetic or correlated insulator, or where a strain nearly closes r²SCAN's gap. The moduli are Hill's means at 0 K. The DFT code relaxes the crystal and each strained cell's atoms, and gives the stresses. Our own scripts combine them and fit the constants.", "caveats": ["Those differ slightly, which adds to the error of any difference between the runs, and can by itself fail a check."]}, "caution": "Some of these results are doubtful; see the notes after them.", "structure": {"cell": {"a": 3.135, "c": 11.232}, "sites": [["V", "4f", "1/3", "2/3", 0.5908], ["C", "2a", 0, 0, 0], ["As", "2c", "1/3", "2/3", 0.25]], "relaxed_in": "B3LYP", "starting_structure": "a calculated one from the Materials Project"}, "values": {"bulk_modulus_in_GPa": 207, "shear_modulus_in_GPa": 129, "Young's_modulus_in_GPa": 321}, "notes_on_the_results": {"notes": ["The DFT code strained the relaxed crystal in B3LYP. Its stresses are corrected for a coarse k-mesh by runs of r²SCAN. r²SCAN has next to no gap there, so a second coarse mesh checks that correction. With unscreened exchange a metal's shear constants may be further off.", "Elastic constants in GPa (atoms relaxed under strains of about 2%, x along a and y in the plane of a and b): C₁₁ = 345, C₁₂ = 125, C₁₃ = 136, C₃₃ = 376, C₄₄ = 163.", "A polycrystal, by Hill's mean: bulk modulus 207 GPa, shear modulus 129 GPa, Young's modulus 321 GPa, Poisson's ratio 0.24.", "With 243 k-points on the coarse mesh in place of 192, the bulk and shear moduli are 207 and 128 GPa, and single strains' stiffnesses move by up to 3%.", "Held at B3LYP's lattice and not its own, and with its atoms relaxed, r²SCAN gives a bulk modulus of 202 GPa and a shear modulus of 126 GPa."], "on_the_method": {"caveats": ["With 243 k-points on the coarse mesh in place of 192, the bulk and shear moduli are 207 and 128 GPa, and single strains' stiffnesses move by up to 3%."]}}, "run_times": {"this_calculation": ["r²SCAN relaxation in a fixed cell for the elastic constants, 5 runs (8 atoms, 2,904 k-points): from 17 s (3 steps) to 1.9 min (5 steps) on 16 vCPUs (AMD EPYC), summing to 4.1 min.", "B3LYP relaxation in a fixed cell for the elastic constants, 4 runs (8 atoms, 192 k-points): from 51 s (4 steps) to 7.3 min (5 steps) on 16 vCPUs, summing to 13 min.", "r²SCAN single point for the elastic constants, 8 runs (8 atoms): from 4 s (192 k-points) to 11 s (243 k-points) on 4 vCPUs (AMD EPYC), summing to 50 s.", "r²SCAN single point for the elastic constants, 2 runs (8 atoms, 2,904 k-points): 13 s each on 4 vCPUs (AMD EPYC).", "r²SCAN single point for the elastic constants, 2 runs (8 atoms, 2,904 k-points): 33 to 37 s each on 16 vCPUs.", "B3LYP single point for the elastic constants, 4 runs (8 atoms, 243 k-points): 24 to 81 s each on 16 vCPUs, summing to 3.6 min.", "Together these used 6.0 vCPU-hours."]}}